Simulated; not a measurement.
{"formula": "ScNi6Cu6", "space_group": "Immm", "property": "relaxed structure and formation energy", "method": {"name": "r²SCAN", "program": "dft", "known_error": "On alloys and other crystals with few anions or none in our tests, it missed measured formation enthalpies by 0.05 eV per atom and volumes by 1.5% on average. Its competing phases and elements may have used any of our builds. Put on one zero, their energies agreed within 0.13 meV per atom in nine of ten, but about one magnetic run in fifty ended in another state."}, "notes": ["A learned potential took the relaxation's first steps, and DFT finished it. No distortion of lower symmetry was looked for, except any that an order of spins or orbitals brings, so the crystal may be unstable against one.", "The hull is built from a list of measured and predicted phases of these elements, in the same method. Most of those were relaxed by a learned potential and then loosely by DFT, which in a few left the potential's cell as it was.", "In our tests the cohesive energies of 22 transition metals missed by 0.4 eV per atom on average, and a compound carries its elements' errors in proportion.", "The states at the Fermi level are averaged over about 0.1 eV.", "A label such as Ni1 counts that element's sites, in the structure's order.", "The formation energy is relative to hcp Sc (ferromagnetic in r²SCAN, unlike the real metal; the moments lower that metal by about 40 meV per Sc atom), ferromagnetic fcc Ni and fcc Cu.", "Our list of phases has no other structure of this formula, so none was compared."], "structure": {"cell": {"a": 4.646, "b": 8.154, "c": 8.158}, "sites": [["Sc", "2a", 0, 0, 0], ["Ni", "4j", 0.5, 0, 0.2181], ["Ni", "8k", 0.25, 0.25, 0.25], ["Cu", "4g", 0, 0.3527, 0], ["Cu", "4h", 0, 0.2867, 0.5], ["Cu", "4i", 0, 0, 0.3492]], "relaxed_in": "r²SCAN", "before_relaxation": {"source": "a calculated one from the Alexandria database", "space_group": "Immm", "cell": {"a": 4.73, "b": 8.229, "c": 8.242}, "sites": [["Sc", "2a", 0, 0, 0], ["Ni", "4j", 0.5, 0, 0.2181], ["Ni", "8k", 0.25, 0.25, 0.25], ["Cu", "4g", 0, 0.3516, 0], ["Cu", "4h", 0, 0.2874, 0.5], ["Cu", "4i", 0, 0, 0.3483]]}}, "values": {"formation_energy_eV_per_atom": -0.063, "energy_above_hull_meV_per_atom": 63, "cohesive_energy_eV_per_atom": 4.32, "band_gap_eV": 0.0, "states_at_fermi_level_per_eV_per_atom": 0.6, "unenhanced_sommerfeld_coefficient_mJ_per_K2_per_mol_of_atoms": 1.41, "density_g_per_cm3": 8.37, "volume_Å3_per_atom": 11.88, "magnetic_order": "none", "dimensions_of_bonding": 3, "is_polar": false, "nearest_neighbours_Å": {"Ni–Ni": 2.32, "Ni–Cu": 2.37, "Cu–Cu": 2.4, "Sc–Cu": 2.85}, "neighbours": {"Sc": "8 Cu (2 at 2.85, 2 at 2.88 and 4 at 2.90 Å) and 12 Ni (4 at 2.93 and 8 at 3.11 Å)", "Ni1": "4 Ni at 2.36 Å, 6 Cu (2 at 2.49, 2 at 2.56 and 2 at 2.59 Å) and 2 Sc at 2.93 Å [distorted icosahedron]", "Ni2": "4 Ni (2 at 2.32 and 2 at 2.36 Å), 6 Cu (2 at 2.37, 2 at 2.48 and 2 at 2.49 Å) and 2 Sc at 3.11 Å [icosahedron]", "Cu1": "7 Cu (1 at 2.40, 2 at 2.59 and 4 at 2.89 Å), 6 Ni (4 at 2.49 and 2 at 2.59 Å) and 1 Sc at 2.88 Å", "Cu2": "6 Ni (4 at 2.37 and 2 at 2.49 Å), 4 Cu (2 at 2.59 and 2 at 2.64 Å) and 2 Sc at 2.90 Å [distorted icosahedron]", "Cu3": "7 Cu (1 at 2.46, 2 at 2.64 and 4 at 2.89 Å), 6 Ni (4 at 2.48 and 2 at 2.56 Å) and 1 Sc at 2.85 Å"}, "lowest_mixture_of_other_formulas": [{"formula": "Cu", "share_of_atoms": 0.462}, {"formula": "ScNi4", "space_group": "C2/m", "share_of_atoms": 0.385, "formation_energy_eV_per_atom": -0.329, "structure_is_by_analogy": true}, {"formula": "Ni", "share_of_atoms": 0.154}], "energy_above_that_mixture_meV_per_atom": 63}, "notes_on_the_results": {"notes": ["No lower state came from starting with parallel or opposed spins. The first, coarse run had moments, which died in the relaxation."]}, "run_times": {"relaxation_and_ground_state": ["The learned potential PET-OMat, first guess at the structure, which DFT may not use (13 atoms): 8 s on 4 vCPUs (AMD EPYC).", "r²SCAN single point, 2 runs (13 atoms): 10 s (256 k-points, light settings) and 39 s (75 k-points, spin-polarised) on 4 vCPUs.", "r²SCAN single point, 9 runs: from 7 s (13 atoms, 256 k-points, spin-polarised, light settings) to 64 s (26 atoms, 128 k-points, spin-polarised, light settings) on 16 vCPUs, summing to 3.8 min.", "r²SCAN relaxation, 3 runs (13 atoms): from 13 s (256 k-points, spin-polarised, 5 steps) to 24 s (576 k-points, 4 steps) on 16 vCPUs, summing to 54 s.", "r²SCAN single point with band energies (13 atoms, 320 k-points, bands at 224 k-points): 20 s on 16 vCPUs (Intel Xeon).", "Together these used 84 vCPU-minutes."]}}